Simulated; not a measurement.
{"formula": "Rb2Np2SnSe6", "space_group": "C2/m", "property": "Mössbauer parameters", "of": {"nucleus": "237Np"}, "method": {"name": "r²SCAN+rVV10", "program": "dft", "known_error": "In our tests its isomer shifts missed 6 measured ones by 6 mm/s on average, of a range of 92."}, "notes": ["The parameters are for atoms at rest. They are calculated with harder PAW data than usual. Velocities are for the γ ray of 59.54 keV. The coupling is eQVzz, for the ground level's tabulated quadrupole moment Q of +3886 mb (Stone, IAEA, INDC(NDS)-0833, 2021).", "The isomer shift is against NpAl₂, from the density at the nucleus by a straight line that is fitted to the measured shifts of 6 sites. So few sites, of which only one is in a metal, make the known error itself unsure. The one of Np(VI) was missed by 16 mm/s when it was left out of the fit. We haven't compared this nucleus's calculated couplings with measured ones.", "Spin–orbit coupling is left out, which can move the gradients at and beside Np and Sn. In our tests it moved some heavy elements' by next to nothing, and Bi's in Bi₂Se₃ by over half.", "The gradients are those of the magnetic state, whose order, uneven filling of the orbitals or slight distortion can give a site a gradient or an asymmetry that the structure's symmetry forbids.", "The remaining notes are on the crystal's structure and ground state.", "A partly filled 5f shell has several states in r²SCAN, and a calculation can end in one that is up to 0.1 eV per atom above the lowest, with another gap and another ranking of the magnetic orders.", "The ground state's moments on neptunium are the spins alone, without the orbital moments that spin–orbit coupling brings. The real moments on neptunium, and their order, may be quite different, or they may vanish.", "r²SCAN puts the filled 5f levels of neptunium too high and the empty ones too low, so the real gap may be much wider than r²SCAN's.", "r²SCAN+rVV10 can choose the wrong magnetic order, or give one to a crystal that really has none."], "caution": "The crystal's structure or ground state is in some doubt; see the notes after the results.", "values": {"sites": {"Np": {"isomer_shift_mm_per_s": 3, "quadrupole_coupling_mm_per_s": null}}}, "structure": {"cell": {"a": 7.322, "b": 12.73, "c": 8.253, "beta": 106.09}, "sites": [["Rb", "4g", 0, 0.1591, 0], ["Np", "4h", 0, 0.3339, 0.5], ["Sn", "2c", 0, 0, 0.5], ["Se", "4i", 0.2906, 0, 0.3045], ["Se", "8j", 0.2351, 0.1755, 0.6937]], "relaxed_in": "r²SCAN+rVV10", "starting_structure": "a calculated one from the Alexandria database"}, "ground_state": {"method": "r²SCAN+rVV10", "program": "dft", "energy_above_hull_meV_per_atom": 31, "magnetic_order": "antiferromagnetic"}, "notes_on_the_results": {"notes": ["At Np the calculation gives a quadrupole coupling eQVzz of +27.27 mm/s, from Vzz = +13.9 at 54° to its shortest bond (to Se) and η = 0.62, with Vzz in 10²¹ V/m².", "No quadrupole coupling is given as a value, since the f shell may be partly filled, and this calculation can't be relied on for which of its orbitals are filled.", "No hyperfine field is given, since at Np it usually comes mostly from the 5f electrons' orbital moment, which needs spin–orbit coupling.", "The remaining notes are on the crystal's structure and ground state.", "The ground state's band edges weren't searched for again with spin–orbit coupling, so its gap with that may be too wide."]}, "run_times": {"this_property": ["r²SCAN+rVV10 single point with electric field gradients (22 atoms, 72 k-points, spin-polarised, 800 eV cutoff): 16 min on 32 vCPUs (Intel Xeon)."]}}